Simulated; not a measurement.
{"formula": "NaB3H8", "space_group": "Pmn2_1", "property": "spin–orbit splittings at the band edges", "method": {"name": "r²SCAN with spin–orbit coupling", "program": "dft", "known_error": "In our tests on 11 semiconductors with no atom heavier than tellurium, r²SCAN's split-off energies were typically 5% under the measured ones (in Carrier and Wei, arXiv:cond-mat/0403409), while its gaps are usually too narrow, and its spin splittings have had only one test against measurement (Sakano et al., arXiv:1205.3005)."}, "notes": ["The bands, and so the gap, were made self-consistent with spin–orbit coupling, with no atom moved.", "Coordinates of k are in the reciprocal axes of the conventional cell.", "The remaining notes are on the crystal's structure and ground state.", "The gap in r²SCAN+rVV10 is typically 20 to 30% too narrow, by our tests."], "caution": "The crystal's structure or ground state is in some doubt; see the notes after the results.", "structure": {"cell": {"a": 7.587, "b": 5.768, "c": 4.394}, "sites": [["Na", "2a", 0, 0.0698, 0], ["B", "2a", 0, 0.496, 0.3828], ["B", "4b", 0.117, 0.7478, 0.5036], ["H", "2a", 0, 0.3206, 0.5338], ["H", "2a", 0, 0.4669, 0.1116], ["H", "4b", 0.1747, 0.7689, 0.7575], ["H", "4b", 0.1806, 0.5525, 0.4315], ["H", "4b", 0.1845, 0.8719, 0.3156]], "relaxed_in": "r²SCAN+rVV10", "starting_structure": "a measured one from the Crystallography Open Database"}, "values": {"r²SCAN_gap_without_the_coupling_eV": 6.17, "r²SCAN_gap_with_the_coupling_eV": 6.17, "valence_top_at": "Γ", "conduction_bottom_at": "near k = (0, 0.17, 0)", "valence_spin_splitting_meV": 0, "valence_spin_splitting_coefficient_α_eV_Å": "under 0.05", "conduction_spin_splitting_meV": 0}, "ground_state": {"method": "r²SCAN+rVV10", "program": "dft", "energy_above_hull_meV_per_atom": 56, "magnetic_order": "none"}, "notes_on_the_results": {"notes": ["Without the coupling, neither edge is a threefold level that lies clear of the other bands, so no split-off energy is given.", "Spins at the valence edge: the band's two branches lie within 1 meV of each other. Near Γ they have no splitting that is linear in k, or one with a coefficient under 0.05 eV Å.", "Spins at the conduction edge: the band's two branches lie within 1 meV of each other. The edge lies 0.182 Å⁻¹ from Γ, where time reversal makes them meet, and 14 meV lower than the band there. That is more than the splitting, so the edge has been moved by something else, and no linear coefficient describes it.", "The remaining notes are on the crystal's structure and ground state.", "Its volume ends 8% smaller than in the measured structure from which it began, which is beyond the usual error."]}, "run_times": {"this_property": ["r²SCAN single point, 2 runs (24 atoms): 11 s (48 k-points) and 23 s (200 k-points) on 4 vCPUs (AMD EPYC).", "r²SCAN single point with band energies (24 atoms, 48 k-points, bands at 87 k-points): 10 s on 16 vCPUs (AMD EPYC).", "r²SCAN single point with band energies (24 atoms, 48 k-points, bands at 25 k-points): 11 s on 4 vCPUs (AMD EPYC).", "r²SCAN+SOC single point with band energies (24 atoms, 48 k-points, with a search for the band edges over many further k-points): 26 s on 16 vCPUs (AMD EPYC).", "Together these used 13 vCPU-minutes."]}}